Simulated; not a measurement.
{"formula": "Sm", "space_group": "R-3m", "property": "orbital make-up of the electronic states", "method": {"name": "r²SCAN, with Löwdin's projections of the states", "program": "our DFT code", "known_error": "In our tests on 61 crystals, our DFT code and VASP agreed within 0.05 eV on a centre and 1 point on a share nine times in ten, but another choice of orbitals often changes a share by 10 to 60% of itself, and typically moves a centre by 0.1 eV, or by 0.3 for an early metal's d and 0.7 for a metal's p."}, "notes": ["Our DFT code projects the states on free atoms' orbitals, made orthogonal by Löwdin's method, and our own script averages over energy, so counts and shares are approximate.", "A shell's centre is the mean energy of the middle 80% of its filled states, over all its element's atoms, and its marks are the means around their 10% and 90% points. Its count includes its share of the bonds, so a formally empty shell has one too.", "Energies are from the Fermi level, and states are counted down to −17 eV. A shell may have gaps between its marks, so its centre is a mean and needn't be a level. Weight in a distant band can pull a mark far out, and the centre too.", "Densities of states are of both spins, and are converged to about 5%, except beside narrow peaks and in dips. Those at the Fermi level are averaged over about 0.1 eV, so beside a steep edge they take in its tail.", "The rest of the states lies in shells that aren't named, such as most elements' outer s, or in no orbital, as between the atoms. Most metals' empty p shells aren't projected on, so their neighbours' counts and shares take in part of that weight.", "The d shell of Sm is wide enough to take in part of the neighbours' states, so its weight in the filled states and at the Fermi level can be too high.", "The remaining notes are on the crystal's structure and ground state.", "Sm is calculated as trivalent, with its 4f electrons held in the core, so their moment and levels are left out. Its PAW file is pslibrary's, regenerated with an added f projector that was set by agreement with VASP."], "caution": "The crystal's structure or ground state is in some doubt; see the notes after the results.", "structure": {"cell": {"a": 3.68, "c": 26.449}, "sites": [["Sm", "3a", 0, 0, 0], ["Sm", "6c", 0, 0, 0.2225]], "relaxed_in": "r²SCAN", "starting_structure": "a measured one from the Crystallography Open Database"}, "values": {"filled_shells": {"Sm 5d": {"electrons_per_atom": 2.2, "centre_eV": -1.01, "lower_mark_eV": -1.9, "upper_mark_eV": -0.2}}, "states_at_the_fermi_level_per_eV_per_atom": 1.07, "mean_states_per_eV_per_atom_in_ranges_from_the_fermi_level": {"−1.5 to 0 eV": 1.25, "−0.3 to 0 eV": 1.07, "0 to 0.3 eV": 0.98, "0 to 1.5 eV": 1.51}, "shares_at_the_fermi_level_percent": {"Sm 5d": 89, "the rest": 11}, "states_at_the_fermi_level_per_eV_per_atom_of_its_element": {"Sm 5d": 0.96}}, "ground_state": {"method": "r²SCAN", "program": "our DFT code", "energy_above_hull_meV_per_atom": 0, "magnetic_order_without_4f_moments": "antiferromagnetic"}, "notes_on_the_results": {"notes": ["Within 1.5 eV of the Fermi level the density of states, per eV and atom and averaged over about 0.1 eV, is highest (2.10) at +1.25 eV. Within 1.5 eV of the Fermi level it is lowest (0.92) at +0.20 eV.", "The remaining notes are on the crystal's structure and ground state.", "DFT often gives a metal weak moments, outside its 4f shells, that the real one lacks, so this one's may not be real. In the real crystal, ordered 4f spins can induce such weak moments, and set their order."]}, "run_times": {"this_property": ["Our DFT code, r²SCAN single point with density of states, 2 runs (3 atoms, 11×11×11 k-mesh, 21×21×21 k-mesh for the density of states, spin-polarised): 74 to 98 s each on 16 vCPUs (AMD EPYC)."]}}